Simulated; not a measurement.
{"formula": "BaCu(CO3)F2", "space_group": "Pbcm", "property": "lattice thermal conductivity", "of": {"temperature_K": 600}, "method": {"name": "the phonons' Boltzmann equation with three-phonon, four-phonon and isotope scattering but none by spins, and wave-like tunnelling between branches, on forces from r²SCAN", "program": "The DFT code, phono3py 4.13 and FourPhonon 1.3, with our own scripts for the force constants", "known_error": "In our tests near 300 K, some in PBEsol, crystals that were too anharmonic for this method or had imaginary modes came out at 0.3 to 4 times the measured value."}, "notes": ["The forces are those of the ferromagnetic state that was calculated, at 0 K. Heat that the spins carry is left out, and so is their scattering of phonons. That scattering would lower the lattice's part, above all where the spins are disordered. In our test at 300 K, MnF₂, MnO and MnTe, and NiO and Fe₂O₃ with a U, came out at 0.7 to 1.4 times their measured conductivities, but Cr₂O₃ at 3.4 times.", "Wavevectors q are in the reciprocal axes of the conventional cell.", "The remaining notes are on the crystal's structure and ground state.", "r²SCAN can choose the wrong magnetic order, or give one to a crystal that really has none."], "caution": "Some of these results are doubtful; see the notes after them.", "values": {"conductivity_W_per_m_K": null}, "structure": {"cell": {"a": 4.91, "b": 8.521, "c": 9.537}, "sites": [["Ba", "4c", 0.2262, 0.25, 0], ["Cu", "4d", 0.256, 0.5868, 0.25], ["C", "4d", 0.2908, 0.9165, 0.25], ["O", "4d", 0.1185, 0.803, 0.25], ["O", "4d", 0.2105, 0.0577, 0.25], ["O", "4d", 0.4509, 0.3847, 0.25], ["F", "8e", 0.2605, 0.5854, 0.0495]], "relaxed_in": "r²SCAN", "starting_structure": "a measured one from the Crystallography Open Database"}, "ground_state": {"method": "r²SCAN", "program": "dft", "energy_above_hull_meV_per_atom": 0, "magnetic_order": "ferromagnetic", "kind_of_order_is_decided_in_this_method": false}, "notes_on_the_results": {"notes": ["The conductivity isn't settled, since at 600 K the calculated widths of its phonons are on average 9.8% of their frequencies, and we trust this perturbation theory only up to 8%. Without four-phonon scattering, whose calculated rates are unsure once they are so high, the mean width would be 6.1%. The fitted force constants give no imaginary phonon.", "The solution itself came to 0.98 W/(m K), as a mean over directions. That and the figures below may be far off, and count as no values. In our tests, crystals that were too anharmonic mostly came out at 0.4 to 0.9 times their measured conductivities, but CuI at 4 times. The force constants were fitted to the forces in 46 randomly displaced supercells, with Born charges found by perturbation theory with PBEsol+U, on the crystal as relaxed in that, with a U of 7 eV on Cu.", "By direction, the solution came to 0.82 W/(m K) along a, 1.11 along b and 1.01 along c.", "The heat capacity is 2.93 MJ/(m³ K). In displacements as large as classical thermal motion's, the cubic forces are 21% of the harmonic ones. The strongest bonds set that figure, which says little of a loosely held atom. Over all the modes, most of which carry little heat, the phonons' widths are on average 9.8% of their frequencies, and would be 6.1% without four-phonon scattering. Four-phonon collisions make 19% of the scattering of those that carry the heat.", "Half of the heat is carried by phonons below 47 cm⁻¹, and nine tenths below 267, in a spectrum that reaches 1565 and whose widest gap runs from 1100 to 1391. Half is carried by free paths of over 6.3 nm, in modes that hold 0.51% of the heat capacity. Half is carried by phonons that are faster than 2.4 km/s, and half by those that live longer than 2.2 ps. These medians follow whichever modes still carry the heat, so more scattering can raise them.", "By frequency, in steps of 50 cm⁻¹ from zero, the shares of the heat are 56, 24, 4, 2, 3, 3, 2 and 1%, with 4% above 400. By branch, counted from the lowest at each wavevector, the first 6 carry 26, 21, 20, 4, 3 and 1%, and the other 90 together 25%.", "These are the 8 modes with the largest shares of the heat on this mesh of 175 wavevectors, each with its number of equivalent wavevectors, its frequency, speed and lifetime, and their joint share: branch 3 at q = (0, 0, 1/5), ×2, 31 cm⁻¹, 4.3 km/s, 14 ps, 7.5%; branch 1 at q = (0, 0, 1/5), ×2, 17 cm⁻¹, 2.4 km/s, 20 ps, 3.3%; branch 2 at q = (0, 0, 1/5), ×2, 18 cm⁻¹, 2.6 km/s, 16 ps, 3.2%; branch 1 at q = (0, 1/5, 0), ×2, 21 cm⁻¹, 2.6 km/s, 12 ps, 2.9%; branch 3 at q = (0, 1/5, 1/5), ×4, 50 cm⁻¹, 4.4 km/s, 2.5 ps, 2.8%; branch 3 at q = (0, 1/5, 0), ×2, 40 cm⁻¹, 4.8 km/s, 3.2 ps, 2.6%; branch 1 at q = (1/7, 0, 0), ×2, 23 cm⁻¹, 2.4 km/s, 10 ps, 2.6%; branch 2 at q = (1/7, 1/5, 1/5), ×8, 37 cm⁻¹, 2.4 km/s, 3.9 ps, 2.6%. The modes nearest Γ also stand for the longer waves that the mesh misses, so their shares, and those of the lowest frequencies, depend on the mesh. The four-phonon rates are sampled at random, so the lifetime and share of a mode that is scattered mostly that way can be far off.", "It would be 18% higher without four-phonon scattering, the same with one isotope of each element, and the same by relaxation times. Tunnelling between modes gives 40% of it, or 0.39 W/(m K), which is left out of the shares of the heat above. Our own correction for the longest sound waves, which phono3py's mesh samples poorly, gives 10% of the conductivity. In grains of 100 nm, whose walls scatter every phonon, it is 0.91 W/(m K), or 93% as much. Of the heat in those grains, tunnelling aside, half is carried below 49 cm⁻¹ and nine tenths below 280, and the lowest three branches carry 63%. With the bulk crystal's tunnelling, the conductivity within such a grain is 0.78 W/(m K) along a, 1.06 along b and 0.89 along c. Tunnelling isn't calculated again for the mean values without four-phonon scattering, with one isotope of each element and in grains, but is held at 0.39 W/(m K).", "By the fitted force constants, the lowest optical mode at Γ is 67 cm⁻¹, moving the atoms mostly along a, with 90% of its kinetic energy on Ba; and the lowest mode of the waves that double the cell, at q = (0, 0, 1/2), is 41 cm⁻¹, moving the atoms mostly along a, with 54% of its kinetic energy on Ba, 18% on Cu, 13% on O and 12% on F.", "At 600 K its phonons are strongly damped. Heat then also shifts their frequencies, which is left out, and can change the value by a third or more.", "A separate calculation of its harmonic spectrum, by frozen waves, found no imaginary mode at its own wavevectors.", "The remaining notes are on the crystal's structure and ground state.", "The magnetic order is undecided, since the lowest states are too close to rank with confidence.", "Without a U, the gap in r²SCAN of a compound with moments on an open d shell can be several times too narrow."]}, "run_times": {"this_property": ["Drawing of randomly displaced supercells: 3 s on 4 vCPUs (Intel Xeon).", "r²SCAN single point, 50 runs (spin-polarised): from 37 s (96 atoms, 2×2×2 k-mesh) to 2.6 min (160 atoms, 9 k-points) on 16 vCPUs (AMD EPYC), summing to 57 min.", "PBEsol+U single point, 2 runs (32 atoms, 24 k-points, spin-polarised): 27 to 28 s each on 4 vCPUs (AMD EPYC).", "PBEsol+U single point (32 atoms, 108 k-points, spin-polarised): 22 s on 16 vCPUs (AMD EPYC).", "PBEsol+U search for the lowest filling of the orbitals (32 atoms, 12 k-points, spin-polarised, light settings): 24 s on 4 vCPUs (AMD EPYC).", "PBEsol+U relaxation (32 atoms, 24 k-points, spin-polarised, 7 steps): 29 s on 16 vCPUs (AMD EPYC).", "PBEsol+U single point with band energies, 3 runs (32 atoms, 108 k-points, spin-polarised): from 21 s (bands at 7 k-points) to 35 s (bands at 55 k-points) on 16 vCPUs (AMD EPYC), summing to 85 s.", "PBEsol+U DFPT permittivity and Born charges with their ground state (32 atoms, 54 k-points, 96-point k-mesh for the field's response in a reduced basis, spin-polarised): 9.4 min on 16 vCPUs (AMD EPYC).", "phono3py and FourPhonon, phonon Boltzmann transport with three-phonon scattering and randomly sampled four-phonon processes, after a fit of force constants to given forces (32 atoms, 175 three-phonon q-points): 8.7 min on 16 vCPUs (AMD EPYC).", "Together these used 21 vCPU-hours."]}}